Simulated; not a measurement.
{"formula": "NaCaLaCl6", "space_group": "P-31c", "property": "electric field gradients and quadrupole couplings", "method": {"name": "r²SCAN+rVV10", "program": "dft", "known_error": "In our tests on 74 crystals, 83 quadrupole couplings of various elements lay typically 10% from the measured ones, and within 25% four times in five, though small ones can be far off."}, "notes": ["The gradients are for atoms at rest. Vzz is the tensor's principal value of largest size. A coupling is the size of eQVzz/h, for the isotope's tabulated quadrupole moment Q (Stone, IAEA, INDC(NDS)-0833, 2021).", "The remaining notes are on the crystal's structure and ground state.", "The gap of a halide in r²SCAN+rVV10 is typically 25 to 35% too narrow, by our tests."], "values": {"sites": {"Na": {"Vzz_1e21_V_per_m2": 0.169, "asymmetry": 0.0, "isotope": "23Na", "quadrupole_coupling_size_MHz": 0.425, "highest_NQR_line_MHz": 0.212}, "Ca": {"Vzz_1e21_V_per_m2": 0.64, "asymmetry": 0.0, "isotope": "43Ca", "quadrupole_coupling_size_MHz": 0.634, "highest_NQR_line_MHz": 0.136}, "La": {"Vzz_1e21_V_per_m2": 6.04, "asymmetry": 0.0, "isotope": "139La", "quadrupole_coupling_size_MHz": 30.1, "highest_NQR_line_MHz": 6.45}, "Cl": {"Vzz_1e21_V_per_m2": -3.81, "asymmetry": 0.32, "Vzz_axis": "at 82° to its shortest bond (to Ca)", "isotope": "35Cl", "quadrupole_coupling_size_MHz": 7.53, "highest_NQR_line_MHz": 3.83}}}, "structure": {"cell": {"a": 7.081, "c": 11.851}, "sites": [["Na", "2b", 0, 0, 0], ["Ca", "2c", "1/3", "2/3", 0.25], ["La", "2d", "2/3", "1/3", 0.25], ["Cl", "12i", 0.0076, 0.346, 0.1251]], "relaxed_in": "r²SCAN+rVV10", "starting_structure": "a calculated one from the Alexandria database"}, "ground_state": {"method": "r²SCAN+rVV10", "program": "dft", "energy_above_hull_meV_per_atom": 74, "magnetic_order": "none"}, "notes_on_the_results": {"notes": ["By Löwdin's projections, Cl's p orbital along the axis of Vzz holds 1.89 electrons, and the two across it 1.82 each on average. These counts move charge from anions to cations, so they compare only between sites with like neighbours, and to about 0.03 electron. In our tests an imbalance of under 0.2 electron followed the gradient poorly."]}, "run_times": {"this_property": ["r²SCAN+rVV10 single point with electric field gradients (18 atoms, 81 k-points): 34 s on 4 vCPUs (Intel Xeon).", "r²SCAN+rVV10 single point (18 atoms, 81 k-points): 39 s on 4 vCPUs (Intel Xeon).", "Together these used 4.9 vCPU-minutes."]}}